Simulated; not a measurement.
{"formula": "AgPb2PaS5", "space_group": "Cmc2_1", "property": "Bader charges", "method": {"name": "r²SCAN+rVV10, with Bader's analysis of the density", "program": "our DFT code", "known_error": "In our tests on over 100 crystals, our DFT code's and VASP's mean charges of an element differed by 0.01 e in the median, and by about 0.3 e at most, in perchlorates, where our DFT code's match a calculation with all the electrons."}, "notes": ["Sites are numbered by element in the order of the structure's list, and are given only where an element's atoms differ by 0.05 e or more.", "A Bader charge is not an oxidation state: in a salt it's usually smaller, and in an alloy it also counts how the atoms share the space.", "Our own script averages the atoms' charges, and gives any maximum of the density on a bond between two like atoms of a non-metal or metalloid to those atoms.", "The values leave out spin–orbit coupling.", "The remaining notes are on the crystal's structure and ground state.", "Few compounds of Pa have been made, so a missing competing phase is likelier than usual.", "r²SCAN+rVV10 puts Cu's and Ag's filled d levels too high, so such a compound's gap is typically 0.6 to 1.1 eV too narrow, and can close.", "With spin–orbit coupling a gap in r²SCAN+rVV10 is usually too narrow, so it needn't be nearer the real one than the gap without."], "structure": {"cell": {"a": 4.052, "b": 17.284, "c": 12.741}, "sites": [["Ag", "4a", 0, 0.0658, 0], ["Pb", "4a", 0, 0.393, 0.151], ["Pb", "4a", 0, 0.4067, 0.794], ["Pa", "4a", 0, 0.2845, 0.4253], ["S", "4a", 0, 0.0007, 0.1718], ["S", "4a", 0, 0.1325, 0.4452], ["S", "4a", 0, 0.2098, 0.0601], ["S", "4a", 0, 0.2305, 0.7879], ["S", "4a", 0, 0.4325, 0.3821]], "relaxed_in": "r²SCAN+rVV10", "starting_structure": "a calculated one from the Alexandria database"}, "values": {"mean_charges_e": {"Ag": 0.38, "Pb": 1.1, "Pa": 2.3, "S": -0.98}, "charges_of_unlike_sites_e": {"S1": -0.94, "S2": -1.02, "S3": -0.98, "S4": -1.03, "S5": -0.91}, "mean_basin_volumes_Å3": {"Ag": 20.3, "Pb": 25.1, "Pa": 18.6, "S": 26.8}}, "ground_state": {"method": "r²SCAN+rVV10", "program": "our DFT code", "energy_above_hull_meV_per_atom": 4, "magnetic_order": "none"}, "run_times": {"this_property": ["Our DFT code, r²SCAN+rVV10 single point with Bader charges (18 atoms, 120 k-points): 31 s on 16 vCPUs (Intel Xeon)."]}}